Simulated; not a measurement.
{"formula": "NiAgAl2", "space_group": "P4/mmm", "property": "electric field gradients and quadrupole couplings", "method": {"name": "r²SCAN", "program": "our DFT code", "known_error": "In our tests on 74 crystals, 83 quadrupole couplings of various elements lay typically 10% from the measured ones, and within 25% four times in five, though small ones can be far off."}, "notes": ["The gradients are for atoms at rest. Vzz is the tensor's principal value of largest size. A coupling is the size of eQVzz/h, for the isotope's tabulated quadrupole moment Q (Stone, IAEA, INDC(NDS)-0833, 2021).", "The gradient at Ni is less sure than the known error says. In our repeats of gradients over 0.3 × 10²¹ V/m² that passed our other checks, our DFT code's and VASP's sizes differed by over a quarter at 17 of 48 sites of Ni and 12 of 44 of Ir, against 4% of all others."], "caution": "Some of these results are doubtful; see the notes after them.", "structure": {"cell": {"a": 2.892, "c": 6.649}, "sites": [["Ni", "1a", 0, 0, 0], ["Ag", "1b", 0, 0, 0.5], ["Al", "2h", 0.5, 0.5, 0.2104]], "relaxed_in": "r²SCAN", "starting_structure": "a calculated one from the Alexandria database"}, "values": {"sites": {"Ni": {"Vzz_1e21_V_per_m2": 1.24, "asymmetry": 0.0, "isotope": "61Ni", "quadrupole_coupling_size_MHz": 4.87, "highest_NQR_line_MHz": 2.44}, "Ag": {"Vzz_1e21_V_per_m2": 2.11, "asymmetry": 0.0}, "Al": {"Vzz_1e21_V_per_m2": 0.78, "asymmetry": 0.0, "Vzz_axis": "along c", "isotope": "27Al", "quadrupole_coupling_size_MHz": 2.75, "highest_NQR_line_MHz": 0.824}}}, "ground_state": {"method": "r²SCAN", "program": "our DFT code", "energy_above_hull_meV_per_atom": 76, "magnetic_order": "none"}, "notes_on_the_results": {"notes": ["By Löwdin's projections, Al's p orbital along the axis of Vzz holds 0.85 electrons, and the two across it 0.84 each on average. These counts move charge from anions to cations, so they compare only between sites with like neighbours, and to about 0.03 electron. In our tests an imbalance of under 0.2 electron followed the gradient poorly.", "At Ni and Ag, a coarser mesh of k-points may change the gradient by up to a quarter, or by 0.04 × 10²¹ V/m² where it is small."]}, "run_times": {"this_property": ["Our DFT code, r²SCAN single point with electric field gradients (4 atoms, 17,496 k-points): 17 s on 16 vCPUs (AMD EPYC).", "Our DFT code, r²SCAN single point with electric field gradients (4 atoms, 7,056 k-points): 24 s on 4 vCPUs (AMD EPYC).", "Our DFT code, r²SCAN single point (4 atoms, 3,584 k-points): 15 s on 4 vCPUs (AMD EPYC).", "Together these used 7.1 vCPU-minutes."]}}